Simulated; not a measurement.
{"formula": "NaVO3", "space_group": "C2/c", "property": "a structure, formation energy and energy above competing phases from up to four learned potentials", "method": {"name": "a look by learned potentials, starting from the crystal as relaxed in r²SCAN", "program": "UPET 0.3.1; MACE 0.3.16; ASE 3.30", "run_in": "the learned potential PET-OMATPES", "as_run": ["Learned potentials relaxed the crystal again, with its symmetry kept, so the structure and all values here come from their relaxations and not from DFT's. They give no moments and no gap. This is PET-OMATPES's structure."], "in_general": "Up to four learned potentials, and not DFT, relax the crystal, its elements and its likeliest competing phases: PET-MAD 1.6 and PET-OMATPES, which learned r²SCAN, and PET-OMat and MACE-MPA-0, which learned PBE. The first that suits it gives the values. None has dispersion or tells magnetic orders apart. For nine in ten dense, nonmagnetic crystals, volume was within 1% of r²SCAN's, and energy above competing phases within 25 meV per atom. ASE relaxes each structure, and our own scripts compare their energies. A gas is taken as a solid, with a fixed correction to r²SCAN's gas in the potentials that learned that functional.", "caveats": ["It was published in Cc, but has C2/c within 0.1 Å."]}, "notes": ["potential | learned from | space group | volume (Å³ per atom) | formation energy (eV per atom) | height above the lowest mixture (meV per atom) | height above the formula's lowest other listed structure (meV per atom)", "Fixed settings of the potentials' relaxations of a crystal and its competing phases, unless a run says otherwise: BFGS moves the atoms and the cell together, in steps of up to 0.15 Å, until the forces are under 0.003 eV/Å or ten energies in a row lie within 0.04 meV per atom. It stops after 300 steps, or fewer in a cell of over 20 atoms, and has then settled only if its energy moved by under 2 meV per atom in the last fifth of those steps."], "caution": "Some of these results are doubtful; see the notes after them.", "values": {"volume_in_a_learned_potential_at_its_own_relaxed_structure_in_Å³_per_atom": 13.72, "formation_energy_in_a_learned_potential_at_its_own_relaxed_structures_in_eV_per_atom": -2.447, "energy_above_competing_phases_in_a_learned_potential_at_its_own_relaxed_structures_in_meV_per_atom": -38}, "structure": {"cell": {"a": 10.615, "b": 9.424, "c": 5.877, "beta": 109.62}, "sites": [["Na", "4e", 0, 0.088, 0.25], ["Na", "4e", 0, 0.7159, 0.25], ["V", "8f", 0.2078, 0.4102, 0.2327], ["O", "8f", 0.1276, 0.1001, 0.6662], ["O", "8f", 0.1434, 0.2513, 0.1738], ["O", "8f", 0.1476, 0.4967, 0.4498]], "relaxed_in": "r²SCAN", "starting_structure": "a measured one from the Crystallography Open Database"}, "notes_on_the_results": {"notes": ["Learned potentials relaxed the crystal again, with its symmetry kept, so the structure and all values here come from their relaxations and not from DFT's. They give no moments and no gap. This is PET-OMATPES's structure.", "Relaxed NaVO₃: space group C2/c, 20 atoms in the primitive cell, 13.72 Å³ per atom, 2.95 g/cm³", "{\"group\": \"C2/c\", \"cell\": {\"a\": 10.618, \"b\": 9.339, \"c\": 5.881, \"beta\": 109.78}, \"sites\": [[\"Na\", \"4e\", 0, 0.0877, 0.25], [\"Na\", \"4e\", 0, 0.7151, 0.25], [\"V\", \"8f\", 0.2084, 0.4097, 0.2331], [\"O\", \"8f\", 0.1257, 0.1005, 0.6639], [\"O\", \"8f\", 0.1439, 0.2479, 0.1711], [\"O\", \"8f\", 0.1467, 0.4949, 0.4507]]}", "Neighbours: Na1 has 6 O (2 at 2.30, 2 at 2.35 and 2 at 2.36 Å) [NaO₆ octahedron, angles 84 to 99°]. Na2 has 6 O (2 at 2.34, 2 at 2.45 and 2 at 2.61 Å). V has 4 O at 1.65 to 1.81 Å [VO₄ tetrahedron, angles 105 to 112°]. O1 has 1 V at 1.66 Å and 3 Na (1 at 2.34, 1 at 2.35 and 1 at 2.36 Å). O2 has 1 V at 1.65 Å and 2 Na at 2.30 and 2.45 Å. O3 has 2 V at 1.80 and 1.81 Å (140° apart) and 1 Na at 2.61 Å. The shortest Na–V distance is 3.17 Å, Na–Na 3.37 Å and V–V 3.39 Å.", "PET-OMATPES | r²SCAN | C2/c | 13.72 | −2.447 | −38 | −9", "PET-OMat | PBE | C2/c | 15.04 | not given | not given | 3", "MACE-MPA-0 | PBE | C2/c | 15.30 | not given | not given | −4", "Each potential's energies are on its own scale. It relaxed the elements too, and the listed phases that were likeliest to compete: 8 compounds of other formulas and one other structure of this formula. In PET-OMATPES the energy above these competing phases is −38 meV per atom, which is the height above the mixture.", "PET-MAD is left out, since it learned from calculations without spin. PET-OMat and MACE-MPA-0 learned the oxides and fluorides of V with a Hubbard U and the metal without, so those energies can't be compared. Given the above, the following numbers count as no result, and can be far off. PET-MAD gave a volume of 13.82 Å³ per atom, a formation energy of −2.508 eV per atom, a height of −45 meV per atom above the lowest mixture and a height of −5 meV per atom above the formula's lowest other listed structure. PET-OMat gave a formation energy of −1.619 eV per atom and a height of −42 meV per atom above the lowest mixture. MACE-MPA-0 gave a formation energy of −1.566 eV per atom and a height of −46 meV per atom above the lowest mixture.", "In PET-OMATPES, the lowest mixture is 52% Na₄V₂O₇ (from the Materials Project, space group C2/c) and 48% NaV₃O₈ (from Alexandria, space group P2_1/m), by atoms. In PET-OMat and PET-MAD, it is 52% Na₅V₁₂O₃₂ (from the Materials Project, space group Cm), 48% Na₄V₂O₇ (from the Materials Project, space group C2/c) and 0.5% elemental O (based on a solid in space group C2/m), by atoms. In MACE-MPA-0, it is 52% Na₅V₁₂O₃₂ (from the Materials Project, space group Cm), 48% Na₄V₂O₇ (from the Materials Project, space group C2/c) and 0.5% elemental O (based on a solid in space group Cmmm, relaxed from C2/m), by atoms. In PET-OMATPES, PET-OMat and MACE-MPA-0, the formula's lowest other listed structure is NaVO₃ (from the Materials Project, space group Cmcm, relaxed from Pnma). In PET-MAD, it is NaVO₃ (from the Materials Project, space group Pnma).", "In PET-OMat and MACE-MPA-0, which learned PBE, the volume is at least 9% larger than in PET-OMATPES, which learned r²SCAN, where about 2% is usual.", "Relaxing the crystal took 36 steps in PET-OMATPES (from PET-OMat's result), 35 steps in PET-OMat and 39 steps in MACE-MPA-0."]}, "run_times": {"this_calculation": ["The learned potentials MACE-MPA-0, PET-MAD, PET-OMat and PET-OMATPES, relaxation in each, 16 runs: from 16 s (1 atom) to 3.6 min (104 atoms) on 4 vCPUs (AMD EPYC), summing to 21 min."]}}